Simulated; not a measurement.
{"formula": "Ta3NbC", "space_group": "C2/m", "property": "relaxed structure and formation energy", "method": {"name": "r²SCAN", "program": "dft", "known_error": "On alloys and other crystals with few anions or none in our tests, it missed measured formation enthalpies by 0.05 eV per atom and volumes by 1.5% on average. Its competing phases and elements may have used any of our builds. Put on one zero, their energies agreed within 0.13 meV per atom in nine of ten, but about one magnetic run in fifty ended in another state."}, "notes": ["A learned potential took the relaxation's first steps, and DFT finished it. No distortion of lower symmetry was looked for, except any that an order of spins or orbitals brings, so the crystal may be unstable against one.", "The values with spin–orbit coupling rest on a further run, with no atom moved. All the others leave it out.", "The hull is built from a list of measured and predicted phases of these elements, in the same method. Most of those were relaxed by a learned potential and then loosely by DFT, which in a few left the potential's cell as it was.", "In our tests the cohesive energies of 22 transition metals missed by 0.4 eV per atom on average, and a compound carries its elements' errors in proportion.", "The states at the Fermi level are averaged over about 0.1 eV.", "A label such as Ta1 counts that element's sites, in the structure's order.", "The formation energy is relative to bcc Ta, bcc Nb and graphite.", "Our list of phases has no other structure of this formula, so none was compared."], "structure": {"cell": {"a": 19.515, "b": 3.199, "c": 5.127, "beta": 102.43}, "sites": [["Ta", "4i", 0.0573, 0, 0.2917], ["Ta", "4i", 0.1837, 0, 0.8615], ["Ta", "4i", 0.3161, 0, 0.638], ["Nb", "4i", 0.4415, 0, 0.2079], ["C", "4i", 0.25, 0, 0.25]], "relaxed_in": "r²SCAN", "before_relaxation": {"source": "a calculated one from the Alexandria database", "space_group": "C2/m", "cell": {"a": 19.594, "b": 3.215, "c": 5.147, "beta": 102.32}, "sites": [["Ta", "4i", 0.0574, 0, 0.2918], ["Ta", "4i", 0.1838, 0, 0.862], ["Ta", "4i", 0.3161, 0, 0.6374], ["Nb", "4i", 0.4414, 0, 0.2078], ["C", "4i", 0.25, 0, 0.2499]]}}, "values": {"formation_energy_eV_per_atom": -0.331, "energy_above_hull_meV_per_atom": 90, "cohesive_energy_eV_per_atom": 7.91, "band_gap_eV": 0.0, "states_at_fermi_level_per_eV_per_atom": 0.59, "unenhanced_sommerfeld_coefficient_mJ_per_K2_per_mol_of_atoms": 1.4, "density_g_per_cm3": 13.77, "volume_Å3_per_atom": 15.63, "magnetic_order": "none", "formation_energy_with_spin_orbit_eV_per_atom": -0.336, "band_gap_with_spin_orbit_eV": 0.0, "states_at_fermi_level_with_spin_orbit_per_eV_per_atom": 0.61, "dimensions_of_bonding": 3, "is_polar": false, "nearest_neighbours_Å": {"Ta–C": 2.13, "Ta–Nb": 2.73}, "neighbours": {"Ta1": "6 Nb (2 at 2.73 and 4 at 3.02 Å) and 8 Ta at 2.90 to 3.65 Å", "Ta2": "3 C (1 at 2.13 and 2 at 2.21 Å), 2 Nb at 2.88 Å and 11 Ta at 3.02 to 3.65 Å", "Ta3": "3 C (1 at 2.13 and 2 at 2.21 Å), 11 Ta at 2.90 to 3.20 Å and 2 Nb at 3.38 and 3.63 Å", "Nb": "10 Ta at 2.73 to 3.63 Å and 4 Nb (2 at 3.20, 1 at 3.35 and 1 at 3.44 Å)", "C": "6 Ta (2 at 2.13 and 4 at 2.21 Å) [CTa₆ octahedron]"}, "lowest_mixture_of_other_formulas": [{"formula": "Ta2C", "space_group": "P-3m1", "share_of_atoms": 0.6, "formation_energy_eV_per_atom": -0.698, "structure_is_from": "the Materials Project"}, {"formula": "Ta2Nb3", "space_group": "C2/m", "share_of_atoms": 0.333, "formation_energy_eV_per_atom": -0.005, "structure_is_by_analogy": true}, {"formula": "Ta", "space_group": "P-42_1m", "share_of_atoms": 0.067, "formation_energy_eV_per_atom": -0.01, "lies_below_the_elements_reference": true, "structure_is_from": "the Materials Project"}], "energy_above_that_mixture_meV_per_atom": 90}, "notes_on_the_results": {"notes": ["Through their 3 C, Ta2 and Ta3 each share edges with 3 Ta, and corners with 9 Ta (Ta–C–Ta 88 to 180°). That count leaves out Nb.", "No lower state came from starting with parallel or opposed spins."]}, "run_times": {"relaxation_and_ground_state": ["The learned potential PET-MAD, first guess at the structure, which DFT may not use (10 atoms): 10 s on 4 vCPUs (Intel Xeon).", "r²SCAN single point (10 atoms, 60 k-points, spin-polarised): 4 s on 16 vCPUs (AMD EPYC).", "r²SCAN single point, 12 runs: from 7 s (10 atoms, 288 k-points, light settings) to 2.1 min (20 atoms, 144 k-points, spin-polarised, light settings) on 4 vCPUs, summing to 7.7 min.", "r²SCAN relaxation (10 atoms, 288 k-points, 7 steps): 49 s on 4 vCPUs (Intel Xeon Platinum 8259CL).", "r²SCAN relaxation (10 atoms, 560 k-points, 5 steps): 4 s on one H100 GPU.", "r²SCAN single point with band energies (10 atoms, 288 k-points, bands at 463 k-points): 18 s on 16 vCPUs (AMD EPYC).", "r²SCAN single point with density of states (10 atoms, 120 k-points, 960-point k-mesh for the density of states): 21 s on 4 vCPUs (Intel Xeon Platinum 8488C).", "r²SCAN+SOC single point with density of states (10 atoms, 120 k-points, 960-point k-mesh for the density of states): 45 s on 16 vCPUs (Intel Xeon).", "Together these used 54 vCPU-minutes and 4 s of an H100."]}}